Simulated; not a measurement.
{"property": "core-level binding energies and their shifts (XPS)", "surface": "bare Ge(100), with buckled dimers (p(2×2))", "species": "ZrCl4 (zirconium tetrachloride), adsorbed whole. Its Zr is bonded to 1 Ge of the surface; 1 of its Cl is bonded to 1 Ge of the surface.", "structure_from": "r²SCAN+rVV10 in our DFT code relaxed it, after a search with a learned potential. It's the lowest structure found in which the adsorbate stays whole, and its reactions, which may lead lower, weren't searched for. In that functional it lies at -1.25 eV from the clean slab and the free adsorbate.", "series": ["Core levels after adsorption of compounds of Zr on bare Ge(100), with buckled dimers (p(2×2)), changing the ligands", "Core levels after adsorption of the compounds MCl4 on bare Ge(100), with buckled dimers (p(2×2)), changing the central atom M", "Core levels after adsorption of ZrCl4 on the bare (100) faces of group IV, changing the crystal", "Core levels after adsorption of ZrCl4 on Ge(100), changing how the surface is ended"], "slab": "The slab was cut from the bulk crystal, with 7 atomic layers and an H-capped back. The lowest 2 layers and their H are held. Here its cell has 56 Ge, 16 H, Zr and 4 Cl in all, on 1.28 nm², which makes 0.78 of the added species per nm². The p(2×2) buckling stands in for the real face's closely related c(4×2).", "definition": "A binding energy is the energy that takes one electron out of that atom's core shell, with the other electrons relaxed and the nuclei held, as in the main line of an X-ray photoelectron spectrum (XPS). It counts from the clean face's vacuum level, with the substrate's own lines held where they are on the clean face, as spectra are aligned in practice. A measured spectrum counts from the sample's Fermi level, and so lies several eV lower, so it's the distances between the lines here, the substrate's included, that compare with one. A shift is this line less the other, so that a positive one is a higher binding energy. Its initial-state part is the change in the depth of the shell's Kohn–Sham level without a hole, and its final-state part is the rest, which is negative where the hole is better screened. Satellites, multiplets and vibrations are left out.", "method": "Plane-wave PAW DFT in VASP 6.6.1, in r²SCAN, HSE06 and PBEsol, all on that one structure, with a cutoff of 450 eV, real-space projectors, Gaussian smearing of 0.05 eV, a shifted 2×2 mesh, and the Coulomb kernel cut off across the vacuum. The PAW files are Ge_d, H, Zr_sv and Cl_GW. Each energy is the difference of two self-consistent total energies, with and without the hole (ΔSCF). The hole is spherical and has no spin, and the rest of the core is frozen. The runs have no spin. The electron leaves the slab. Our own classical correction turns the thin slab, with a hole in every cell, into a thick solid with one hole. It treats the hole as a charge in a layered dielectric (after Komsa and Pasquarello, Phys. Rev. Lett. 110, 095505, 2013), whose permittivity is the slab's own answer to a field in r²SCAN. With a hole the bands' fillings are held, with few or no empty bands, so VASP's warnings of too few bands and of their order are expected. The energy is minimised until a step gains under 3 meV, or for at most 16 steps (twice, if those still gain over 30), in PBEsol from the ground state's orbitals, and then in each other functional from the last one's. That aims at the state which grows out of the ground state, though where the hole pulls an empty level down, electrons can drift into it. Ge's 3d shell is in the valence, so a hole in its 3p shell stands in for one in 3d. HSE06 took one point of that mesh, plus r²SCAN's change from there to the whole mesh. Charges are Bader's, from critic2, and count the hole's own. They're only a rough guide to a shift, since a hole makes its atom's basin swell, and the border between two atoms of one element moves easily. So a species' gain of Bader electrons overstates what the hole draws from the slab, most of all where its atom is bonded to the surface. A bond here is a distance within about 0.4 Å of the sum of two covalent radii.", "scale": "The calculation gives only differences, so each functional is made to match one measured line of each element, which no shift depends on: Zr 3d5/2 at 178.8 eV from the Fermi level in zirconium (as given by the X-Ray Data Booklet), with HSE06 made to match r²SCAN on ZrCl4 gas instead; Cl 2p3/2 at 207.39 eV in HCl gas (as given by Beach, 1985); Ge 3d5/2 at 36.85 eV in GeH4 gas (our estimate from the unresolved doublet's 36.9 eV in Perry and Jolly, 1973, on a later calibration). ", "known_errors": "Our lab check was on bare and ended faces of Si, Ge, diamond and SiC, small organic molecules on Si and Ge, and bare III–V faces. r²SCAN missed 31 measured shifts between two lines of one element in one sample by 0.12 eV on average, or 25% of their mean size (HSE06 by 0.12 eV and PBEsol by 0.14 eV), and by 0.6 at most, and had the right sign in 24 of the 25 of 0.2 eV or more. It missed 6 distances between lines of unlike elements by 0.17 eV on average, or 0.06% (HSE06 by 0.16 eV and PBEsol by 0.24 eV), and by 0.3 at most. In a change of those from one species or surface to another it missed by 0.23 eV, or 25% of the changes' mean size. That met our own marks. It had no case like this one, with such a species on this sort of substrate, so these values' errors may be larger. A transition metal's own line in a compound is less sure: r²SCAN missed 6 measured shifts of Ti, Cr, Fe and Co between gases by 0.45 eV on average, or 18% (HSE06 by 0.30 eV). The scale of Zr is set in a metallic crystal, and carries over to other materials less well. On such scales r²SCAN's binding energies of gases were off from measurements by -0.1 to +0.1 eV for Sn, -1.2 to -0.3 eV for Ti, -1.1 to -0.3 eV for Cr, +0.3 to +0.4 eV for Fe and +0.2 to +0.9 eV for Co (at most 0.3%), and no other element was tested. A distance between such a line and another element's has that error too, and shifts between like compounds should be surer. On the molecules by which we chose the PAW files, r²SCAN's shifts differed on average from those of all-electron PySCF, whose whole core relaxes, by 0.05 eV for Zr (2%; 4 molecules; 0.05 eV in the final-state part alone), 0.09 eV for Cl (3%; 7 molecules; 0.03 eV in the final-state part alone) and 0.04 eV for Ge (1%; 5 molecules; 0.10 eV in the final-state part alone). In tests on a few insulators and semiconductors, a line moved by 0.03 eV on average and 0.16 at most with the holes twice as far apart, at the same coverage (21 holes, in PBEsol); by 0.03 eV on average and 0.10 at most with a thicker slab (9 holes, in PBEsol); by 0.01 eV on average and 0.08 at most with a finer k-mesh (15 holes, in PBEsol); by 0.03 eV on average and 0.13 at most with a cutoff of 600 eV and exact projectors (9 holes, in r²SCAN). No shift of a surface species from a free molecule was checked against measurements, and such a one also has the error of the face's vacuum level. The lines are for this coverage, and include the field of the species in the other cells. In three PBEsol tests outside metals, a quarter of the coverage moved a line by 0.14 to 0.37 eV, or 14 to 27% of the species' change to the vacuum level. A line also depends on its structure: bonds 0.02 Å shorter moved one molecule's Hf 4f by 0.22 eV.", "substrate": {"about": "Its own lines are of a hole on one atom near the clean slab's middle, which is only 4 Å under its outermost atoms, moved by their initial-state shifts to the mean of that element's atoms there.", "binding_energy_eV": {"Ge 3d5/2": {"r²SCAN": 33.8, "HSE06": 33.82, "PBEsol": 33.82}}, "standard_deviation_of_those_atoms'_levels_in_r²SCAN_eV": {"Ge": 0.07}, "electronic_permittivity_in_the_slab's_middle_in_r²SCAN": 16.9, "change_of_the_vacuum_level_from_the_clean_face's_in_r²SCAN_eV": 0.47}, "lines": [{"line": "Zr 3d5/2", "atom": "Zr1", "which_is": "Zr in ZrCl4, bonded to 4 Cl, and to Ge of the surface", "atoms_like_it_with_itself": 1, "bond_lengths_ang": {"Cl": [2.33, 2.41, 2.42, 2.51], "surface Ge": [2.74]}, "height_over_the_clean_face's_outermost_heavy_atom_ang": 1.9, "doubt": "Its energy was slow to settle, probably as electrons drifted into a level that the hole pulls down. So every functional's value may include some or all of that transfer, and a measured line may be split, or lie higher. ", "binding_energy_eV": {"r²SCAN": 186.22, "HSE06": 186.14, "PBEsol": 185.85}, "shifts": [{"from": "free ZrCl4's Zr bonded to 4 Cl", "eV": {"r²SCAN": -3.13, "HSE06": -3.21, "PBEsol": -3.11}, "initial-state_part_in_r²SCAN_eV": -0.57, "final-state_part_in_r²SCAN_eV": -2.56}], "in_r²SCAN": {"bader_charge_without_and_with_the_hole_e": [2.19, 1.94], "species'_gain_of_bader_electrons_with_the_hole": 0.7, "correction_for_the_hole's_images_already_included_eV": 2.46}}, {"line": "Cl 2p3/2", "atom": "Cl2", "which_is": "Cl in ZrCl4, bonded to Zr, and to Ge of the surface", "atoms_like_it_with_itself": 1, "bond_lengths_ang": {"Zr": [2.51], "surface Ge": [2.5]}, "height_over_the_clean_face's_outermost_heavy_atom_ang": 1.6, "binding_energy_eV": {"r²SCAN": 204.01, "HSE06": 203.99, "PBEsol": 203.95}, "shifts": [{"from": "free ZrCl4's Cl bonded to Zr", "eV": {"r²SCAN": -1.99, "HSE06": -2.03, "PBEsol": -2.06}, "initial-state_part_in_r²SCAN_eV": 0.17, "final-state_part_in_r²SCAN_eV": -2.16}], "in_r²SCAN": {"bader_charge_without_and_with_the_hole_e": [-0.61, 0.01], "species'_gain_of_bader_electrons_with_the_hole": 0.33, "correction_for_the_hole's_images_already_included_eV": 2.52}}, {"line": "Cl 2p3/2", "atom": "Cl3", "which_is": "Cl in ZrCl4, bonded to Zr", "atoms_like_it_with_itself": 3, "bond_lengths_ang": {"Zr": [2.41]}, "height_over_the_clean_face's_outermost_heavy_atom_ang": 1.0, "binding_energy_eV": {"r²SCAN": 203.22, "HSE06": 203.21, "PBEsol": 203.22}, "shifts": [{"from": "free ZrCl4's Cl bonded to Zr", "eV": {"r²SCAN": -2.78, "HSE06": -2.81, "PBEsol": -2.79}, "initial-state_part_in_r²SCAN_eV": -0.79, "final-state_part_in_r²SCAN_eV": -1.99}], "in_r²SCAN": {"bader_charge_without_and_with_the_hole_e": [-0.66, 0.01], "species'_gain_of_bader_electrons_with_the_hole": 0.23, "range_of_the_like_atoms'_initial-state_shifts_from_this_one_eV": [-0.02, 0.14], "correction_for_the_hole's_images_already_included_eV": 2.52}}, {"line": "Ge 3d5/2", "atom": "Ge4", "which_is": "surface Ge bonded to 3 Ge, and to Cl of the species", "atoms_like_it_with_itself": 1, "bond_lengths_ang": {"Ge": [2.48, 2.48, 2.59], "species Cl": [2.5]}, "height_over_the_clean_face's_outermost_heavy_atom_ang": -0.6, "binding_energy_eV": {"r²SCAN": 34.26, "HSE06": 34.35, "PBEsol": 34.23}, "shifts": [{"from": "the substrate's own line", "eV": {"r²SCAN": 0.46, "HSE06": 0.53, "PBEsol": 0.4}, "initial-state_part_in_r²SCAN_eV": 0.4, "final-state_part_in_r²SCAN_eV": 0.06}], "in_r²SCAN": {"bader_charge_without_and_with_the_hole_e": [0.22, -0.01], "correction_for_the_hole's_images_already_included_eV": 2.28}}, {"line": "Ge 3d5/2", "atom": "Ge5", "which_is": "surface Ge bonded to 3 Ge, and to Zr of the species", "atoms_like_it_with_itself": 1, "bond_lengths_ang": {"Ge": [2.45, 2.49, 2.51], "species Zr": [2.74]}, "height_over_the_clean_face's_outermost_heavy_atom_ang": -0.3, "binding_energy_eV": {"r²SCAN": 33.49, "HSE06": 33.57, "PBEsol": 33.54}, "shifts": [{"from": "the substrate's own line", "eV": {"r²SCAN": -0.31, "HSE06": -0.25, "PBEsol": -0.29}, "initial-state_part_in_r²SCAN_eV": -0.29, "final-state_part_in_r²SCAN_eV": -0.02}], "in_r²SCAN": {"bader_charge_without_and_with_the_hole_e": [-0.17, -0.46], "correction_for_the_hole's_images_already_included_eV": 2.31}}], "agreement_of_the_functionals": {"shifts_whose_sign_they_agree_on": 5, "shifts_whose_sign_they_disagree_on": 0, "their_mean_span": "0.08 eV, or 4% of the shifts' mean size"}, "clean_face's_top_atoms'_binding_energies_in_r²SCAN_eV": ["Ge bonded to 3 Ge, 0.0 Å deep: 33.29", "Ge bonded to 4 Ge, 1.6 Å deep: 33.65", "Ge bonded to 3 Ge, 0.8 Å deep: 33.86"], "structure": {"about": "In Å, with z along the outward normal. The atoms with lines are numbered, and the rest of the species and the slab's nearest atoms follow.", "cell_ang": [[11.313, 0.0, 0.0], [0.0, 11.313, 0.0], [0.0, 0.0, 24.0]], "atoms": ["Zr1 0.00 0.00 0.00", "Cl2 1.64 1.89 -0.22", "Cl3 -1.87 1.28 -0.83", "Ge4 2.48 1.18 -2.47", "Ge5 -0.56 -1.55 -2.19", "Cl 1.78 -1.63 0.16", "Cl -0.91 -0.44 2.09", "Ge -2.40 -2.43 -3.56", "Ge 0.43 0.30 -3.55", "Ge 3.38 3.26 -3.47", "Ge 1.21 -3.22 -2.72", "Ge 4.25 -0.58 -1.81", "Ge 1.86 -0.96 -5.09", "Ge 4.67 1.90 -5.05", "Ge 8.90 3.42 -3.50", "Ge 6.77 2.54 -2.70"]}, "run_times": ["the ground state of a slab in VASP, in PBEsol and then r²SCAN, with its answer to a field (77 atoms): 1,154 s on 16 vCPUs (Intel Xeon).", "the ground state of a slab in VASP, in PBEsol and then r²SCAN and then HSE06 (77 atoms): 2,534 s on 16 vCPUs (Intel Xeon).", "a core hole of a slab in VASP, in PBEsol and then r²SCAN, 5 runs (77 atoms): 539 to 742 s each on 16 vCPUs (AMD EPYC, Intel Xeon).", "a core hole of a slab in VASP, in PBEsol and then r²SCAN and then HSE06, 5 runs (77 atoms): 1,364 to 2,451 s each on 16 vCPUs (AMD EPYC, Intel Xeon)."]}